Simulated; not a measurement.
{"formula": "Ru2TiSn", "space_group": "Fm-3m", "property": "a structure, formation energy and energy above competing phases from up to four learned potentials", "method": {"name": "a look by learned potentials, starting from the crystal as relaxed in r²SCAN", "program": "UPET 0.3.1; MACE 0.3.16; ASE 3.30", "run_in": "the learned potential PET-MAD", "as_run": ["Learned potentials relaxed the crystal again, with its symmetry kept, so the structure and all values here come from their relaxations and not from DFT's. They give no moments and no gap. This is PET-MAD's structure."], "in_general": "Up to four learned potentials, and not DFT, relax the crystal, its elements and its likeliest competing phases: PET-MAD 1.6 and PET-OMATPES, which learned r²SCAN, and PET-OMat and MACE-MPA-0, which learned PBE. The first that suits it gives the values. None has dispersion or tells magnetic orders apart. For nine in ten dense, nonmagnetic crystals, volume was within 1% of r²SCAN's, and energy above competing phases within 25 meV per atom. ASE relaxes each structure, and our own scripts compare their energies. A gas is taken as a solid, with a fixed correction to r²SCAN's gas in the potentials that learned that functional."}, "notes": ["potential | learned from | space group | volume (Å³ per atom) | formation energy (eV per atom) | height above the lowest mixture (meV per atom)", "Fixed settings of the potentials' relaxations of a crystal and its competing phases, unless a run says otherwise: BFGS moves the atoms and the cell together, in steps of up to 0.15 Å, until the forces are under 0.003 eV/Å or ten energies in a row lie within 0.04 meV per atom. It stops after 300 steps, or fewer in a cell of over 20 atoms, and has then settled only if its energy moved by under 2 meV per atom in the last fifth of those steps."], "structure": {"cell": {"a": 6.252}, "sites": [["Ru", "8c", 0.25, 0.25, 0.25], ["Ti", "4a", 0, 0, 0], ["Sn", "4b", 0.5, 0.5, 0.5]], "relaxed_in": "r²SCAN", "starting_structure": "a calculated one from the Materials Cloud three-dimensional crystals database, as copied in the data set Massive Atomic Diversity"}, "values": {"volume_in_a_learned_potential_at_its_own_relaxed_structure_in_Å³_per_atom": 15.27, "formation_energy_in_a_learned_potential_at_its_own_relaxed_structures_in_eV_per_atom": -0.658, "energy_above_competing_phases_in_a_learned_potential_at_its_own_relaxed_structures_in_meV_per_atom": -135}, "notes_on_the_results": {"notes": ["Learned potentials relaxed the crystal again, with its symmetry kept, so the structure and all values here come from their relaxations and not from DFT's. They give no moments and no gap. This is PET-MAD's structure.", "Relaxed Ru₂TiSn: space group Fm-3m, 4 atoms in the primitive cell, 15.27 Å³ per atom, 10.02 g/cm³", "{\"group\": \"Fm-3m\", \"cell\": {\"a\": 6.252}, \"sites\": [[\"Ru\", \"8c\", 0.25, 0.25, 0.25], [\"Ti\", \"4a\", 0, 0, 0], [\"Sn\", \"4b\", 0.5, 0.5, 0.5]]}", "Neighbours: Ru has 4 Ti at 2.71 Å, 4 Sn at 2.71 Å and 6 Ru at 3.13 Å. Ti has 8 Ru at 2.71 Å and 6 Sn at 3.13 Å. Sn has 8 Ru at 2.71 Å and 6 Ti at 3.13 Å.", "PET-MAD | r²SCAN | Fm-3m | 15.27 | −0.658 | −135", "PET-OMATPES | r²SCAN | Fm-3m | 15.31 | −0.645 | −124", "PET-OMat | PBE | Fm-3m | 15.58 | −0.559 | −104", "MACE-MPA-0 | PBE | Fm-3m | 15.27 | −0.599 | −126", "Each potential's energies are on its own scale. It relaxed the elements too, and the listed phases that were likeliest to compete: 4 compounds of other formulas. In PET-MAD the energy above these competing phases is −135 meV per atom, which is the height above the mixture.", "In PET-MAD, the lowest mixture is 60% Ti₅Ru₆Sn (structure by analogy, space group Immm), 33% Ru₂Sn₃ (from the Materials Project, space group P-4c2) and 7% elemental Ru (space group P6_3/mmc), by atoms. In PET-OMATPES, it is 60% Ti₅Ru₆Sn (structure by analogy, space group Immm), 33% Ru₂Sn₃ (structure by analogy, space group Pcca) and 7% elemental Ru (space group P6_3/mmc), by atoms. In PET-OMat and MACE-MPA-0, it is 60% Ti₅Ru₆Sn (structure by analogy, space group Immm), 29% Ru₃Sn₇ (from the Materials Project, space group Im-3m) and 11% elemental Ru (space group P6_3/mmc), by atoms.", "Relaxing the crystal took 0 steps in PET-MAD, 2 steps in PET-OMATPES, 3 steps in PET-OMat and 2 steps in MACE-MPA-0."]}, "run_times": {"this_calculation": ["The learned potentials MACE-MPA-0, PET-MAD, PET-OMat and PET-OMATPES, relaxation in each, 9 runs: from 14 s (4 atoms) to 41 s (2 atoms) on 4 vCPUs, summing to 3.4 min."]}}